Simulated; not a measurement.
{"formula": "SrAlTaO5", "space_group": "C2/c", "property": "phonon spectrum", "method": {"name": "harmonic phonons by finite displacements in r²SCAN", "program": "The DFT code for the forces and phonopy 4.13 for the interpolation, with our own scripts for the force constants and sums", "known_error": "In our tests of r²SCAN on insulators without moments, the highest optical frequency at Γ, without any longitudinal shift, was typically 1.3% from the measured one (91 crystals) and the entropy at 298 K 1.2% (62), with nine in ten within about 6 and 4%, but one soft polar mode was 30% too low."}, "notes": ["The force constants are from frozen waves at 6 distinct wavevectors, on a superlattice that is at least 11 Å across.", "The LO–TO splitting is from Born charges and ε∞ found by perturbation theory with r²SCAN.", "The sums over the modes are given whether or not the crystal survives to each temperature, and leave out anharmonicity and thermal expansion.", "An instability between the calculated wavevectors could be missed, as could a weak one to a uniform strain.", "The Debye temperature is that of a Debye spectrum with the same mean frequency, and can lie far from the usual one, which rests on the sound waves.", "The dispersion's lines are in the reciprocal axes of the conventional cell, and run from Γ up to the wave that doubles the primitive cell. A point with * is interpolated, which is least sure for the lowest branches, and can make a real mode imaginary. At ζ = 0 the longitudinal modes have their shift for that direction.", "Wavevectors q are in the reciprocal axes of the conventional cell. After ≡ comes the shortest equivalent one.", "The values leave out spin–orbit coupling.", "The remaining notes are on the crystal's structure and ground state.", "In a wide-gap oxide of Ti, V, Nb, Ta, Mo or W, the gap in r²SCAN is typically 0 to 15% below the measured edge of absorption, by our tests."], "values": {"has_imaginary_modes": false, "highest_frequency_cm-1": 942, "optical_frequencies_at_gamma_cm-1": [61, 68, 109, 114, 125, 150, 158, 165, 176, 194, 210, 228, 233, 244, 263, 265, 286, 290, 291, 303, 324, 347, 359, 373, 393, 404, 433, 442, 454, 495, 500, 503, 508, 525, 542, 567, 672, 695, 710, 714, 721, 730, 779, 848, 941], "frequencies_at_zone_boundary_cm-1": {"q = (1/2, 1/2, 0)": [40, 63, 74, 81, 98, 116, 131, 139, 151, 164, 176, 181, 188, 214, 216, 234, 250, 256, 276, 278, 287, 307, 324, 331, 338, 357, 358, 387, 419, 442, 443, 464, 492, 498, 507, 511, 550, 558, 566, 680, 702, 711, 717, 725, 790, 807, 874, 941], "q = (1, 0, 0) ≡ (0, 1, 0)": [46, 53, 71, 86, 115, 122, 141, 145, 158, 163, 178, 184, 196, 216, 224, 240, 248, 270, 277, 279, 279, 308, 331, 344, 348, 348, 354, 379, 405, 441, 443, 465, 494, 508, 515, 530, 532, 542, 567, 682, 708, 710, 718, 725, 790, 793, 892, 934], "q = (1/2, 1/2, 1/2)": [47, 67, 90, 93, 109, 120, 128, 133, 159, 169, 182, 183, 191, 222, 224, 240, 241, 254, 269, 293, 304, 315, 331, 332, 342, 356, 364, 370, 411, 418, 456, 463, 474, 491, 503, 525, 534, 575, 674, 684, 687, 709, 721, 725, 786, 790, 894, 927], "q = (0, 0, 1/2)": [58, 58, 78, 78, 103, 103, 130, 130, 171, 171, 185, 185, 202, 202, 230, 230, 248, 248, 256, 256, 317, 317, 340, 340, 348, 348, 379, 379, 411, 411, 478, 478, 478, 478, 500, 500, 542, 542, 678, 678, 703, 703, 725, 725, 802, 802, 913, 913], "q = (1, 0, 1/2) ≡ (0, 1, 1/2)": [67, 67, 98, 98, 114, 114, 148, 148, 161, 161, 183, 183, 198, 198, 224, 224, 269, 269, 287, 287, 303, 303, 337, 337, 341, 341, 380, 380, 422, 422, 456, 456, 466, 466, 522, 522, 550, 550, 675, 675, 701, 701, 717, 717, 790, 790, 912, 912]}, "dispersion_cm-1": {"(ζ, 0, 0)": {"ζ = 0": [0, 0, 0, 63, 68, 110, 114, 125, 150, 158, 165, 184, 194, 210, 228, 234, 244, 263, 267, 286, 290, 303, 324, 347, 359, 373, 393, 404, 408, 433, 442, 454, 495, 500, 503, 523, 525, 542, 568, 695, 701, 710, 721, 730, 779, 848, 858, 941], "ζ = 1/2*": [40, 66, 73, 74, 92, 120, 131, 151, 158, 159, 164, 198, 199, 211, 229, 234, 249, 250, 259, 279, 297, 305, 316, 330, 332, 364, 370, 394, 410, 429, 446, 467, 468, 504, 515, 519, 544, 560, 564, 685, 704, 709, 712, 731, 794, 802, 878, 937], "ζ = 1": [46, 53, 71, 86, 115, 122, 141, 145, 158, 163, 178, 184, 196, 216, 224, 240, 248, 270, 277, 279, 279, 308, 331, 344, 348, 348, 354, 379, 405, 441, 443, 465, 494, 508, 515, 530, 532, 542, 567, 682, 708, 710, 718, 725, 790, 793, 892, 934]}, "(0, ζ, 0)": {"ζ = 0": [0, 0, 0, 61, 68, 109, 114, 126, 150, 158, 165, 176, 195, 210, 229, 233, 244, 265, 272, 286, 290, 291, 324, 330, 347, 359, 393, 397, 433, 442, 447, 487, 495, 503, 503, 508, 525, 542, 567, 672, 710, 714, 721, 730, 778, 848, 849, 941], "ζ = 1/2*": [37, 43, 63, 76, 113, 114, 130, 135, 148, 152, 175, 177, 179, 220, 223, 229, 253, 265, 275, 282, 288, 304, 330, 332, 345, 363, 369, 381, 426, 442, 444, 460, 490, 507, 516, 527, 532, 537, 568, 676, 708, 713, 719, 723, 777, 823, 880, 938], "ζ = 1": [46, 53, 71, 86, 115, 122, 141, 145, 158, 163, 178, 184, 196, 216, 224, 240, 248, 270, 277, 279, 279, 308, 331, 344, 348, 348, 354, 379, 405, 441, 443, 465, 494, 508, 515, 530, 532, 542, 567, 682, 708, 710, 718, 725, 790, 793, 892, 934]}, "(0, 0, ζ)": {"ζ = 0": [0, 0, 0, 64, 68, 114, 117, 125, 150, 165, 171, 194, 208, 210, 228, 238, 244, 263, 272, 286, 290, 303, 323, 346, 347, 359, 373, 393, 404, 442, 454, 456, 495, 500, 503, 511, 525, 542, 661, 685, 695, 710, 721, 730, 779, 848, 858, 941], "ζ = 1/4*": [33, 48, 64, 72, 80, 110, 114, 136, 159, 161, 178, 189, 210, 215, 224, 236, 241, 258, 260, 272, 303, 312, 327, 343, 354, 360, 364, 392, 402, 430, 461, 464, 492, 494, 499, 503, 535, 543, 667, 688, 691, 710, 722, 729, 786, 824, 884, 934], "ζ = 1/2": [58, 58, 78, 78, 103, 103, 130, 130, 171, 171, 185, 185, 202, 202, 230, 230, 248, 248, 256, 256, 317, 317, 340, 340, 348, 348, 379, 379, 411, 411, 478, 478, 478, 478, 500, 500, 542, 542, 678, 678, 703, 703, 725, 725, 802, 802, 913, 913]}}, "density_of_states": {"bin_width_cm-1": 50, "percent_of_modes": [1, 7, 8, 10, 8, 8, 9, 6, 6, 7, 7, 2, 1, 4, 8, 3, 1, 2, 2]}, "mean_frequency_cm-1": 386, "mean_frequency_by_element_cm-1": {"Sr": 138, "Al": 472, "Ta": 182, "O": 459}, "debye_temperature_of_the_mean_frequency_K": 740, "widest_gap_cm-1": 43, "branch_groups": [{"branches": 44, "range_cm-1": [0, 734], "kinetic_energy_percent": {"O": 60, "Sr": 14, "Ta": 14, "Al": 13}}, {"branches": 4, "range_cm-1": [777, 942], "kinetic_energy_percent": {"O": 92}}], "zero_point_energy_meV_per_atom": 71.7, "vibrational_free_energy_meV_per_atom": {"50 K": 71, "100 K": 70, "200 K": 61, "298 K": 45, "600 K": -40, "1000 K": -207}, "vibrational_entropy_J_per_K_mol_atoms": {"50 K": 1.5, "100 K": 5.0, "200 K": 12.5, "298 K": 19.1, "600 K": 33.7, "1000 K": 45.7}, "isochoric_heat_capacity_J_per_K_mol_atoms": {"50 K": 3.0, "100 K": 7.6, "200 K": 14.4, "298 K": 18.4, "600 K": 22.8, "1000 K": 24.1}, "isochoric_specific_heat_at_298_K_J_per_g_K": 0.391, "mean_on_site_force_constant_N_per_m": {"Sr": 128, "Al": 420, "Ta": 517, "O": 244}, "rms_displacement_along_one_axis_at_298_K_Å": {"Sr": 0.101, "Al": 0.065, "Ta": 0.06, "O": 0.084}, "rms_displacement_along_one_axis_at_0_K_Å": {"Sr": 0.043, "Al": 0.042, "Ta": 0.027, "O": 0.056}, "rms_displacement_by_axis_at_298_K_Å": {"Sr": {"a": 0.105, "b": 0.066, "c": 0.142}, "Al": {"a": 0.064, "b": 0.061, "c": 0.072}, "Ta": {"a": 0.062, "b": 0.059, "c": 0.061}, "O": {"a": 0.088, "b": 0.075, "c": 0.09}}}, "structure": {"cell": {"a": 6.876, "b": 9.124, "c": 7.438, "beta": 114.41}, "sites": [["Sr", "4e", 0, 0.3315, 0.25], ["Al", "4e", 0, 0.6861, 0.25], ["Ta", "4a", 0, 0, 0], ["O", "4e", 0, 0.0642, 0.25], ["O", "8f", 0.0937, 0.2027, 0.6068], ["O", "8f", 0.1979, 0.4357, 0.9059]], "relaxed_in": "r²SCAN", "starting_structure": "a calculated one from the Alexandria database"}, "ground_state": {"method": "r²SCAN", "program": "dft", "energy_above_hull_meV_per_atom": 9, "magnetic_order": "none"}, "notes_on_the_results": {"notes": ["The optical frequencies at Γ are without the shift of the longitudinal modes, which takes none above the highest.", "The zone's boundary is listed only where a wave doubles the cell. The softest mode there has 48% of its kinetic energy on Sr and 44% on Ta, and moves the atoms mostly along c. Sr moves furthest."]}, "run_times": {"this_property": ["r²SCAN single point, 31 runs (16 atoms, 4×4×4 k-mesh): 15 to 21 s each on 4 vCPUs (AMD EPYC), summing to 9.4 min.", "r²SCAN single point, 91 runs (32 atoms, 32 k-points): 9 to 17 s each on 16 vCPUs (AMD EPYC), summing to 20 min.", "r²SCAN DFPT permittivity and Born charges with their ground state (16 atoms, 45 k-points, further k-points of its own for the field's response): 63 s on 4 vCPUs (Intel Xeon 6975P-C).", "phonopy, phonon spectrum and thermal properties from given force constants (16 atoms): 5 s on 4 vCPUs (AMD EPYC).", "phonopy, phonon density of states from given force constants (16 atoms): 3 s on 4 vCPUs (AMD EPYC).", "phonopy, phonon dispersion from given force constants (16 atoms): 2 s on 4 vCPUs (AMD EPYC).", "Together these used 6.1 vCPU-hours."]}}